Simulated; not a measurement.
{"formula": "La2ZrS5", "space_group": "Pnma", "property": "an insulator's band gap by Slater's half-occupation idea, a semilocal stand-in for GW", "method": {"name": "the DFT-1/2 method, starting from the crystal as relaxed in r²SCAN", "program": "VASP 6.6.1; Quantum ESPRESSO 7.5 for the free atoms' tabulated potentials", "run_in": "PBEsol-1/2", "in_general": "Ferreira, Marques and Teles's method (2008) adds to PBEsol the change in an atom's potential on losing half an electron, cut off to give the widest gap. It is self-consistent, without spin–orbit coupling. Against Tran and Blaha's measured gaps (2017), ours average 0.3 eV too wide for 32 semiconductors (at worst 1.0), and too narrow for five wide-gap oxides (0.5), seven wide-gap halides (1.0), and copper(I) oxide and halides (0.9). Quantum ESPRESSO's atomic code gives that change in the potential, and VASP the levels. Our own scripts trim the change, add it to the PAW data, choose the shells and radii, and find the band edges.", "caveats": ["Its base functional and its rule for d shells were kept here partly because the alternatives overshot measured gaps further, and this crystal may have been among those compared."]}, "values": {"band_gap_in_PBEsol-1/2_in_eV": 2.44, "excess_of_the_least_direct_gap_over_the_band_gap_in_PBEsol-1/2_in_eV": 0}, "structure": {"cell": {"a": 11.599, "b": 8.224, "c": 7.445}, "sites": [["La", "8d", 0.1724, 0.0013, 0.0529], ["Zr", "4c", 0.0093, 0.25, 0.5729], ["S", "4c", 0.0046, 0.25, 0.9417], ["S", "4c", 0.19, 0.25, 0.3576], ["S", "4c", 0.2932, 0.25, 0.8368], ["S", "8d", 0.0762, 0.5339, 0.6739]], "relaxed_in": "r²SCAN", "starting_structure": "a measured one from the Crystallography Open Database"}, "notes_on_the_results": {"notes": ["Band gap in PBEsol-1/2, by VASP, on the structure that r²SCAN gave: 2.44 eV, direct, at Γ.", "In plain PBEsol, the valence top's projection on the atoms' orbitals is 93% S p. Half an electron was taken from S 3p.", "The radius was scanned on a coarser k-mesh, where plain PBEsol gives a gap of 1.00 eV. With S 3p's potential cut off at 1.57, 1.83 and 2.14 Å, the gap is 2.21, 2.43 and 2.33 eV, so 1.89 Å was taken, at the peak of a curve through those.", "With the correction, the projection is 95% S p at the valence top, and 49% La d, 20% La f and 11% S d at the conduction bottom.", "Band gap in r²SCAN itself, by our DFT code in the ground state: 1.42 eV, direct, at Γ."]}, "run_times": {"this_calculation": ["VASP, PBEsol-1/2 ground state and band-edge search, with the coarser runs that choose the correction (32 atoms, 18 k-points): 63 min on 16 vCPUs (AMD EPYC)."]}}